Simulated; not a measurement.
{"material": "amorphous Al₈₅La₁₀Ba₅ oxide", "family": "amorphous high-κ oxides", "design": {"base": "Al", "second": "La", "second_percent": 10, "third": "Ba", "third_percent": 5, "fourth": null, "fourth_percent": 0, "nitrogen": 0}, "nominal_atomic_percent": {"Al": 34.34, "Ba": 2.02, "La": 4.04, "O": 59.6}, "method": "One cell of this glass, which learned potentials quenched from the melt and DFT then relaxed. One cell's values scatter about the glass's. Springs kept the hot anions from pairing. So fast a quench leaves more disorder than a real glass has, and the composition may really crystallise or unmix. VASP then calculated the cells in r²SCAN+rVV10 at one k-point, without spin. A cell counts as relaxed if no force is over 0.15 eV/Å. A learned potential proposes how the ions follow a strain or a field, and directions in which it slides are pinned. That can leave one cell's modulus a fifth too high. The moduli are Voigt's averages, an upper bound. Neighbours are counted within 1.32 times the cation's usual distance to its three nearest anions, and their means are over the cations. The mean bond length averages each kind of bond's median. The formation energy is from the elements' crystals and molecules, whose runs had their own cutoff and k-meshes, with no correction. The electrons' responses are plain r²SCAN's. The spectrum is of independent electrons on a finer mesh, with the empty bands raised by HSE06's shift. Tauc's line is fitted where α is 30,000 to 200,000 per cm, and no gap is given where it ends well below the cells' lowest transitions. The index is at 633 nm, from ε∞ in a finite field, with that spectrum's dispersion.", "check_against_measurements": {"summary": "Against measurements on dense films and bulk glasses of oxides and oxynitrides, this method's mean error, and its root-mean-square error in a change, were: density 1% low and 5% (45 cases); Young's modulus 18% low and 21% (29 cases); index 1% high and 3% (34 cases); dielectric constant κ 3% low and 37% (76 cases); Tauc gap 13% low and 23% (31 cases, and 1 with no value). Over amorphous materials of all sorts, they were 1% high and 2% for 50 bond lengths, and 1% high and 13% for 53 coordination numbers. No formation energy or thermal conductivity was compared.", "properties": {"density": {"bar": "met", "least_change_taken_as_resolved": "12%"}, "Young's modulus": {"bar": "missed, with an error in a change of 21% (23% among films), against a bar of 11% and 64% for predicting no change", "least_change_taken_as_resolved": "26%"}, "refractive index": {"bar": "missed, with an error in a change of 4.1% among films, against a bar of 3.5% and 19% for predicting no change", "least_change_taken_as_resolved": "7%"}, "dielectric constant κ": {"bar": "missed, with an error in a change of 37% (45% among films), against a bar of 15% and 90% for predicting no change", "least_change_taken_as_resolved": "57%"}, "Tauc gap": {"bar": "missed, with an error in a change of 23%, against a bar of 9% and 39% for predicting no change", "least_change_taken_as_resolved": "26%"}, "mean bond length": {"bar": "missed, with an error in a change of 2.7% among films, against a bar of 2% and 22% for predicting no change", "least_change_taken_as_resolved": "4%"}, "mean coordination number": {"bar": "missed, with an error in a change of 13% (15% among films), against a bar of 10% and 69% for predicting no change", "least_change_taken_as_resolved": "17%"}}}, "atoms_in_the_cell": {"Al": 34, "Ba": 2, "La": 4, "O": 59}, "density_g_per_cm3": 3.853, "youngs_modulus_gpa": 133.471, "mean_coordination": 5.025, "mean_bond_length_angstrom": 2.0, "formation_energy_ev_per_atom": -3.324, "static_dielectric_constant": 11.431, "refractive_index": 1.738, "tauc_gap_ev": 6.024, "bulk_modulus_gpa": 109.801, "shear_modulus_gpa": 51.438, "electronic_dielectric_constant": 2.975, "hse06_gap_between_levels_at_gamma_ev": 5.545, "failures": [], "structure_from_the_learned_potential": {"cubic_cell_side_angstrom": 10.5, "positions_angstrom": {"Al": [[5.648, 6.983, 7.481], [0.674, 2.345, 0.738], [7.287, 9.96, 6.157], [3.537, 7.224, 2.357], [8.383, 4.325, 1.366], [8.461, 8.969, 3.95], [2.996, 2.52, 2.696], [5.25, 8.794, 4.577], [6.6, 2.401, 9.581], [5.565, 3.772, 6.566], [9.156, 0.851, 9.945], [7.198, 4.554, 4.046], [2.657, 2.78, 5.678], [4.228, 8.538, 10.006], [1.29, 9.819, 9.586], [9.485, 3.789, 9.505], [5.034, 4.478, 2.235], [10.106, 3.221, 3.704], [2.246, 10.131, 1.573], [8.359, 2.625, 6.327], [1.062, 8.338, 3.39], [2.133, 5.278, 3.697], [2.686, 10.386, 4.448], [2.121, 4.089, 8.453], [8.887, 6.933, 6.251], [9.677, 8.426, 8.964], [6.913, 9.665, 9.176], [7.329, 5.172, 8.54], [10.451, 4.264, 6.833], [9.573, 6.109, 3.508], [3.839, 2.865, 0.063], [4.336, 5.813, 9.859], [10.006, 0.369, 2.44], [4.689, 6.171, 4.981]], "Ba": [[3.999, 0.497, 7.701], [6.418, 0.656, 2.008]], "La": [[0.025, 10.398, 6.343], [0.753, 5.992, 0.482], [1.962, 7.331, 7.054], [7.111, 7.228, 0.979]], "O": [[9.349, 0.015, 4.008], [4.28, 2.665, 6.273], [1.647, 6.833, 2.627], [10.029, 10.177, 8.946], [0.605, 8.073, 9.937], [6.677, 9.842, 4.49], [0.647, 9.558, 2.206], [7.493, 0.845, 9.298], [9.912, 2.968, 5.477], [2.765, 0.806, 2.88], [6.754, 4.972, 2.009], [8.181, 5.944, 4.583], [7.827, 3.099, 0.107], [9.931, 7.777, 3.851], [8.224, 0.909, 6.518], [4.965, 5.414, 6.701], [5.931, 6.159, 9.169], [2.802, 5.61, 9.027], [1.521, 9.084, 4.936], [2.008, 1.147, 5.572], [3.006, 8.906, 2.655], [7.037, 3.46, 5.554], [8.083, 8.425, 9.59], [8.9, 0.545, 1.125], [4.21, 7.845, 8.382], [10.23, 2.178, 9.616], [8.408, 8.633, 5.739], [7.685, 8.699, 2.416], [4.657, 4.411, 0.336], [2.47, 3.478, 4.069], [4.129, 7.133, 0.605], [6.342, 9.54, 7.55], [4.172, 9.996, 5.16], [4.681, 2.738, 2.315], [10.095, 7.944, 7.368], [2.327, 2.99, 1.113], [2.871, 6.193, 5.043], [5.137, 1.73, 10.217], [10.174, 3.92, 0.792], [8.465, 3.572, 3.1], [0.448, 4.62, 8.752], [9.142, 6.029, 1.795], [8.534, 5.353, 9.815], [0.36, 4.84, 3.579], [2.95, 2.737, 9.053], [4.941, 7.425, 3.456], [1.822, 9.642, 7.881], [5.433, 4.8, 4.108], [3.493, 5.376, 2.481], [6.376, 3.567, 8.221], [5.381, 7.616, 5.852], [5.735, 9.298, 10.412], [8.897, 3.672, 7.694], [7.498, 6.41, 7.275], [10.324, 5.841, 6.157], [1.237, 0.645, 0.394], [0.237, 2.009, 2.565], [2.901, 9.547, 10.445], [1.712, 3.814, 6.749]]}}, "structure_relaxed_by_dft": {"cubic_cell_side_angstrom": 10.508, "positions_angstrom": {"Al": [[5.65, 6.986, 7.487], [0.674, 2.342, 0.74], [7.294, 9.973, 6.159], [3.536, 7.217, 2.349], [8.395, 4.325, 1.381], [8.466, 8.971, 3.952], [2.999, 2.513, 2.694], [5.253, 8.795, 4.583], [6.612, 2.406, 9.587], [5.565, 3.774, 6.573], [9.167, 0.849, 9.957], [7.207, 4.566, 4.055], [2.653, 2.786, 5.676], [4.229, 8.535, 10.014], [1.294, 9.822, 9.589], [9.486, 3.799, 9.52], [5.038, 4.479, 2.239], [10.118, 3.222, 3.72], [2.236, 10.136, 1.57], [8.364, 2.635, 6.341], [1.076, 8.346, 3.377], [2.131, 5.274, 3.698], [2.687, 10.394, 4.452], [2.127, 4.092, 8.457], [8.897, 6.944, 6.255], [9.685, 8.432, 8.96], [6.912, 9.679, 9.185], [7.347, 5.183, 8.544], [10.459, 4.273, 6.849], [9.593, 6.121, 3.518], [3.846, 2.86, 0.06], [4.341, 5.807, 9.871], [10.0, 0.379, 2.452], [4.689, 6.174, 4.987]], "Ba": [[4.009, 0.498, 7.697], [6.42, 0.646, 2.029]], "La": [[0.025, 10.401, 6.337], [0.748, 5.995, 0.473], [1.961, 7.344, 7.046], [7.141, 7.223, 0.965]], "O": [[9.349, 0.016, 4.018], [4.282, 2.668, 6.259], [1.632, 6.821, 2.618], [10.045, 10.182, 8.965], [0.607, 8.065, 9.93], [6.68, 9.843, 4.494], [0.633, 9.58, 2.21], [7.505, 0.848, 9.317], [9.921, 2.974, 5.494], [2.769, 0.797, 2.88], [6.759, 4.972, 2.005], [8.198, 5.956, 4.593], [7.84, 3.133, 0.088], [9.949, 7.791, 3.857], [8.227, 0.916, 6.525], [4.97, 5.416, 6.702], [5.933, 6.153, 9.172], [2.8, 5.611, 9.045], [1.526, 9.089, 4.936], [2.001, 1.15, 5.564], [2.965, 8.889, 2.653], [7.043, 3.475, 5.564], [8.091, 8.444, 9.587], [8.904, 0.571, 1.133], [4.212, 7.85, 8.384], [10.233, 2.186, 9.631], [8.407, 8.636, 5.739], [7.698, 8.695, 2.417], [4.657, 4.408, 0.345], [2.467, 3.477, 4.064], [4.132, 7.129, 0.602], [6.349, 9.553, 7.555], [4.17, 9.995, 5.167], [4.685, 2.739, 2.325], [10.107, 7.976, 7.355], [2.335, 2.978, 1.109], [2.869, 6.196, 5.045], [5.151, 1.73, 10.225], [10.185, 3.924, 0.8], [8.477, 3.586, 3.116], [0.454, 4.614, 8.762], [9.15, 6.028, 1.807], [8.558, 5.382, 9.818], [0.359, 4.843, 3.599], [2.963, 2.74, 9.053], [4.933, 7.436, 3.455], [1.83, 9.65, 7.883], [5.443, 4.819, 4.103], [3.494, 5.377, 2.485], [6.381, 3.572, 8.225], [5.376, 7.618, 5.858], [5.736, 9.298, 10.42], [8.903, 3.686, 7.707], [7.505, 6.422, 7.28], [10.335, 5.853, 6.18], [1.238, 0.643, 0.387], [0.239, 2.013, 2.575], [2.897, 9.536, 10.462], [1.707, 3.808, 6.757]]}}, "run_times": ["melt and quench on the learned potential PET-MAD-S 1.6 (with VASP's single points, to correct its pressure), 6 runs (99 atoms): 3,097 to 8,888 s each on 4 vCPUs (AMD EPYC, Intel Xeon).", "r²SCAN+rVV10 relaxation in VASP, 6 runs (99 atoms): 203 to 1,528 s each on 16 vCPUs (AMD EPYC, Intel Xeon).", "r²SCAN response to a field in VASP, 4 runs (99 atoms): 711 to 1,739 s each on 16 vCPUs (AMD EPYC, Intel Xeon).", "r²SCAN+rVV10 force constants in VASP, 4 runs (99 atoms): 589 to 1,052 s each on 16 vCPUs (AMD EPYC, Intel Xeon).", "r²SCAN+rVV10 elastic constants in VASP, 6 runs (99 atoms): 736 to 960 s each on 16 vCPUs (AMD EPYC, Intel Xeon).", "HSE06 levels in VASP, 4 runs (99 atoms): 118 to 261 s each on 16 vCPUs (AMD EPYC, Intel Xeon).", "r²SCAN optical spectrum in VASP, 4 runs (99 atoms): 522 to 885 s each on 16 vCPUs (AMD EPYC, Intel Xeon)."]}